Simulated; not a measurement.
{"formula": "TiTaMo", "space_group": "P3m1", "property": "orbital make-up of the electronic states", "method": {"name": "r²SCAN, with Löwdin's projections of the states", "program": "our DFT code", "known_error": "In our tests on 61 crystals, our DFT code and VASP agreed within 0.05 eV on a centre and 1 point on a share nine times in ten, but another choice of orbitals often changes a share by 10 to 60% of itself, and typically moves a centre by 0.1 eV, or by 0.3 for an early metal's d and 0.7 for a metal's p."}, "notes": ["Our DFT code projects the states on free atoms' orbitals, made orthogonal by Löwdin's method, and our own script averages over energy, so counts and shares are approximate.", "A shell's centre is the mean energy of the middle 80% of its filled states, over all its element's atoms, and its marks are the means around their 10% and 90% points. Its count includes its share of the bonds, so a formally empty shell has one too.", "Energies are from the Fermi level, and states are counted down to −17 eV. A shell may have gaps between its marks, so its centre is a mean and needn't be a level. Weight in a distant band can pull a mark far out, and the centre too.", "Densities of states are of both spins, and are converged to about 5%, except beside narrow peaks and in dips. Those at the Fermi level are averaged over about 0.1 eV, so beside a steep edge they take in its tail.", "The rest of the states lies in shells that aren't named, such as most elements' outer s, or in no orbital, as between the atoms. Most metals' empty p shells aren't projected on, so their neighbours' counts and shares take in part of that weight.", "These states are calculated without spin–orbit coupling, which would split Ta 5d."], "caution": "The crystal's structure or ground state is in some doubt; see the notes after the results.", "values": {"filled_shells": {"Ti 3d": {"electrons_per_atom": 2.8, "centre_eV": -1.51, "lower_mark_eV": -3.4, "upper_mark_eV": -0.3}, "Ta 5d": {"electrons_per_atom": 4.0, "centre_eV": -1.91, "lower_mark_eV": -3.5, "upper_mark_eV": -0.5}, "Mo 4d": {"electrons_per_atom": 5.4, "centre_eV": -1.94, "lower_mark_eV": -3.6, "upper_mark_eV": -0.6}}, "states_at_the_fermi_level_per_eV_per_atom": 1.02, "mean_states_per_eV_per_atom_in_ranges_from_the_fermi_level": {"−1.5 to 0 eV": 1.25, "−0.3 to 0 eV": 1.02, "0 to 0.3 eV": 0.98, "0 to 1.5 eV": 0.67}, "shares_at_the_fermi_level_percent": {"Ti 3d": 38, "Ta 5d": 29, "Mo 4d": 16, "the rest": 18}, "states_at_the_fermi_level_per_eV_per_atom_of_its_element": {"Ti 3d": 1.15, "Ta 5d": 0.87, "Mo 4d": 0.48}}, "structure": {"cell": {"a": 4.498, "c": 2.862}, "sites": [["Ti", "1a", 0, 0, 0], ["Ta", "1b", "1/3", "2/3", 0.4142], ["Mo", "1c", "2/3", "1/3", 0.701]], "relaxed_in": "r²SCAN", "starting_structure": "a calculated one from the Alexandria database"}, "ground_state": {"method": "r²SCAN", "program": "our DFT code", "energy_above_hull_meV_per_atom": 40, "magnetic_order": "none"}, "notes_on_the_results": {"notes": ["Within 1.5 eV of the Fermi level the density of states, per eV and atom and averaged over about 0.1 eV, is highest (1.65) at −0.70 eV. It stays above half of that from −1.98 to +0.47 eV, which reaches beyond those 1.5 eV. Within 1.5 eV of the Fermi level it is lowest (0.41) at +0.95 eV.", "The remaining notes are on the crystal's structure and ground state.", "Another structure of this formula, one from OQMD in space group C2/m, lies 34 meV per atom below the crystal."]}, "run_times": {"this_property": ["Our DFT code, r²SCAN single point with density of states (3 atoms, 972 k-points, 6,647-point k-mesh for the density of states): 56 s on 4 vCPUs (Intel Xeon)."]}}